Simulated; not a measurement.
{"compound": "Mg(thd)2(en)", "formula": "C24H46MgN2O4", "g_per_mol": 450.9, "ligands_with_charges_guessed_from_their_bond_lengths": {"thd": "CC(C)(C)C(=O)C=C([O-])C(C)(C)C, bound by 2 O", "en": "NCCN, bound by 2 N"}, "crystal": "The start is a measured structure (at 193 K, Timo Hatanpää et al., 2001, doi:10.1021/ic000310i; COD 4319224). Some of its sites were disordered, and only one of each was kept. As it's used here, it's in P-1 and is made of molecules, with 4 C24H46MgN2O4 in a primitive cell.", "method": "Plane-wave PAW DFT in VASP 6.6.1, at 520 eV, without spin–orbit coupling. rev-vdW-DF2 relaxed the crystal, with its cell and in its starting symmetry unless a mode at Γ proved clearly unstable, and the free molecule. r²SCAN-D4, r²SCAN+rVV10 and, in all but the dearest crystals, PBE0-D4 are single points on those structures. The compound is taken to stay this crystal and to evaporate whole: melting, other crystal forms, the loss of a ligand and decomposition weren't calculated, so a value doesn't show that it can be sublimed. Each molecule is in a cube that keeps it over 9 Å from its images, with a dipole correction. The crystal's k-mesh is 2×1×1 for its energies, in a primitive cell of 10.2×14.4×19.6 Å, and repeats over at least 10.5 Å for its relaxation. PBE0's exact exchange is cut off at 7 Å in both phases. No larger or smaller molecule was tried in the vapour. Its vibrations weren't calculated, so it has no vapour pressure, and the crystal's stability is untested.", "known_errors": ["In a check against measurements, rev-vdW-DF2 met our marks for enthalpies and temperatures, but missed our mark for changes between like compounds. They're mostly halides, carbonyls, cyclopentadienyls and β-diketonates, with no amide or alkoxide. Some vibrations, single points and gases' shapes were redone after its first scores.", "On 69 measured crystals the enthalpy's mean error was 13% in rev-vdW-DF2, 13% in r²SCAN-D4, 19% in r²SCAN+rVV10 and 11% in PBE0-D4, with biases of +8%, +3%, +17% and +3%. Part of that is the measurements', as two of one compound differ by 13% on average, in the 39 that have several. In rev-vdW-DF2 the change between 92 like pairs was off by 14 kJ/mol (81% of its mean size), with the right sign in 40 of the 53 changes of 10 kJ/mol or more.", "On 29, the kelvins at which a measured pressure is reached were off by 8%, 12%, 8% and 12%, in that order of methods, and the pressures by a mean 1.0, 1.6, 1.0 and 1.7 powers of ten. For the 16 metal-organics, hypothetical packings included, log10 of the calculated pressure over the measured one averaged +1.2, +1.9, +0.1 and +2.4, and 9 M(acac)3's entropies of sublimation were 12 to 20% too high, which r²SCAN+rVV10's high enthalpies offset.", "Hypothetical packings were off by 24% in 25 enthalpies and 15% in 6 temperatures, in rev-vdW-DF2. The worst temperature, ZrBr4's, was off by -44%.", "A second DFT program, our DFT code, repeated 44 early crystals' static energies on the same structures. It differed by a mean 1.5% in r²SCAN+rVV10, but was always lower in rev-vdW-DF2: by 4 to 7% for compounds with carbon, and by up to 18% for halides.", "In small crystals, 680 eV (six tested) or finer grids (five) moved the static energies by 0.6% at most. Another 3 Å on the least vacuum and the mesh's least repeat (eleven) moved them by up to 0.3%, or 2% in SbI3. A larger cell for the vibrations moved six crystals' entropies by up to 1.6%, and their lowest optical modes by up to 7%, but in 39 whose first cell had forces of over 0.04 eV/Å it moved the entropy by up to 6%, and in 17 of those a low mode by 10 to 58%. ", "For a random 30 early molecules of over 35 atoms, a longer search of the gas's shapes, from another seed, gained at most 0.6 kJ/mol (0.3% of the static energy). "], "spin": {"net_unpaired_electrons": "0", "about": "No other spin of the crystal's own molecule was calculated."}, "sublimation": [{"change": "Mg(thd)2(en), crystal → Mg(thd)2(en), gas", "static_energy_kJ_per_mol": {"rev-vdW-DF2": 160.6, "r²SCAN-D4": 143.1, "r²SCAN+rVV10": 164.4, "PBE0-D4": 135.6, "range": "28.8 kJ/mol, 19% of their mean size"}, "enthalpy_at_298_K_kJ_per_mol_guessed_as_2RT_less": {"rev-vdW-DF2": 155.6, "r²SCAN-D4": 138.1, "r²SCAN+rVV10": 159.4, "PBE0-D4": 130.6, "range": "28.8 kJ/mol, 20% of their mean size"}}], "parts_of_the_first_static_energy_kJ_per_mol": {"parting_the_rigid_molecules_in_rev-vdW-DF2": 177.9, "their_relaxing_in_the_gas_in_rev-vdW-DF2": -17.3, "the_D4_term_of_r²SCAN-D4": 92.0, "the_D4_term_of_PBE0-D4": 143.9}, "in_rev-vdW-DF2": {"mean_bonds_Å": {"measured": {"Mg–O": 2.034, "Mg–N": 2.226}, "relaxed_crystal": {"Mg–O": 2.049, "Mg–N": 2.227}, "gas": {"Mg–O": 2.027, "Mg–N": 2.238}}, "crystal": {"density_g_per_cm3": 1.096, "short_contacts_between_molecules_Å": {"O···H": 1.9, "C···H": 2.65, "O···N": 2.86, "Mg···N": 3.65}, "space_group": "P-1", "hall_symbol": "-P 1", "cell_Å_and_degrees": [10.191, 14.36, 19.583, 91.524, 92.513, 107.241], "fractional_sites": "Mg 0.2654 0.8733 0.7770; Mg 0.3167 0.5437 0.7869; O 0.3135 0.8070 0.6914; O 0.0918 0.8780 0.7221; O 0.4353 0.8825 0.8418; O 0.3711 0.0069 0.7460; O 0.2222 0.4048 0.8111; O 0.2918 0.5822 0.8871; O 0.1455 0.5655 0.7412; O 0.3544 0.4975 0.6909; N 0.1599 0.9280 0.8615; N 0.1573 0.7355 0.8238; N 0.5241 0.5238 0.8134; N 0.4516 0.6916 0.7743; C 0.1628 0.8522 0.6112; C 0.5881 0.0299 0.8042; C 0.2729 0.8154 0.6297; C 0.0777 0.8806 0.6570; C 0.5513 0.9498 0.8466; C 0.4984 0.0530 0.7548; C 0.4555 0.7359 0.6002; C 0.4308 0.8790 0.5364; C 0.2522 0.7143 0.5191; C 0.8373 0.8858 0.6741; C 0.9143 0.8899 0.5551; C 0.0195 0.0333 0.6373; C 0.7899 0.9340 0.8728; C 0.5974 0.8529 0.9463; C 0.6937 0.0342 0.9511; C 0.5951 0.2355 0.7544; C 0.4450 0.1440 0.6548; C 0.6833 0.1306 0.6740; C 0.3519 0.7855 0.5715; C 0.9617 0.9211 0.6298; C 0.6572 0.9420 0.9037; C 0.5557 0.1406 0.7094; C 0.0936 0.8453 0.9037; C 0.0406 0.7525 0.8584; C 0.1982 0.4241 0.9305; C 0.1270 0.4637 0.6414; C 0.1852 0.3686 0.8683; C 0.2515 0.5267 0.9370; C 0.0748 0.5161 0.6892; C 0.2627 0.4569 0.6442; C 0.9954 0.2318 0.8151; C 0.2305 0.2124 0.8361; C 0.0809 0.2127 0.9344; C 0.2275 0.6728 0.0035; C 0.1896 0.5171 0.0640; C 0.4258 0.6079 0.0294; C 0.8621 0.4861 0.7519; C 0.9192 0.6193 0.6667; C 0.8384 0.4439 0.6265; C 0.2176 0.2862 0.5993; C 0.2668 0.4223 0.5165; C 0.4551 0.4040 0.5962; C 0.1229 0.2563 0.8653; C 0.2707 0.5792 0.0085; C 0.9236 0.5157 0.6825; C 0.3010 0.3930 0.5886; C 0.6278 0.6207 0.8192; C 0.5914 0.6850 0.7652; H 0.1405 0.8568 0.5568; H 0.6928 0.0790 0.8107; H 0.4035 0.6675 0.6247; H 0.5298 0.7844 0.6377; H 0.5136 0.7180 0.5581; H 0.3606 0.9156 0.5125; H 0.4931 0.8611 0.4963; H 0.5008 0.9313 0.5738; H 0.1930 0.6478 0.5437; H 0.3112 0.6923 0.4790; H 0.1790 0.7470 0.4936; H 0.7564 0.9187 0.6581; H 0.8667 0.9058 0.7284; H 0.7936 0.8058 0.6687; H 0.8269 0.9170 0.5401; H 0.8796 0.8097 0.5480; H 0.9956 0.9192 0.5194; H 0.1094 0.0607 0.6061; H 0.0522 0.0568 0.6911; H 0.9402 0.0674 0.6206; H 0.8668 0.9349 0.9145; H 0.8345 0.9950 0.8398; H 0.7711 0.8655 0.8420; H 0.6732 0.8495 0.9875; H 0.5714 0.7844 0.9151; H 0.5027 0.8561 0.9699; H 0.7669 0.0275 0.9925; H 0.6017 0.0436 0.9745; H 0.7424 0.1008 0.9240; H 0.6327 0.2989 0.7223; H 0.6771 0.2373 0.7935; H 0.5053 0.2434 0.7807; H 0.4859 0.2061 0.6221; H 0.3531 0.1525 0.6784; H 0.4120 0.0762 0.6226; H 0.7203 0.1915 0.6395; H 0.6578 0.0618 0.6428; H 0.7686 0.1317 0.7107; H 0.0097 0.8571 0.9333; H 0.1728 0.8361 0.9408; H 0.9866 0.6911 0.8898; H 0.9655 0.7619 0.8187; H 0.2191 0.9867 0.8907; H 0.0878 0.9498 0.8333; H 0.1255 0.6774 0.7885; H 0.2188 0.7133 0.8590; H 0.1648 0.3849 0.9764; H 0.0580 0.4240 0.5995; H 0.0230 0.2637 0.7653; H 0.9151 0.2609 0.8352; H 0.9518 0.1520 0.8073; H 0.2649 0.2455 0.7874; H 0.1863 0.1330 0.8263; H 0.3212 0.2252 0.8720; H 0.1691 0.2297 0.9721; H 0.0396 0.1325 0.9281; H 0.9999 0.2395 0.9557; H 0.2438 0.7117 0.0539; H 0.1175 0.6555 0.9874; H 0.2889 0.7218 0.9668; H 0.2078 0.5604 0.1127; H 0.2215 0.4513 0.0728; H 0.0778 0.4945 0.0513; H 0.4472 0.6522 0.0779; H 0.4606 0.5429 0.0364; H 0.4872 0.6516 0.9901; H 0.7524 0.4827 0.7497; H 0.9170 0.5384 0.7931; H 0.8696 0.4135 0.7649; H 0.9625 0.6418 0.6171; H 0.9779 0.6741 0.7058; H 0.8115 0.6213 0.6643; H 0.8758 0.4631 0.5754; H 0.7308 0.4453 0.6259; H 0.8391 0.3686 0.6356; H 0.1066 0.2741 0.5888; H 0.2332 0.2662 0.6523; H 0.2509 0.2366 0.5648; H 0.3209 0.4997 0.5088; H 0.1557 0.4110 0.5070; H 0.2991 0.3778 0.4775; H 0.5168 0.4805 0.5912; H 0.4829 0.3589 0.5561; H 0.4828 0.3804 0.6464; H 0.7341 0.6182 0.8137; H 0.6233 0.6523 0.8708; H 0.6704 0.7569 0.7673; H 0.5923 0.6512 0.7140; H 0.5326 0.4825 0.8541; H 0.5352 0.4860 0.7699; H 0.4177 0.7233 0.7331; H 0.4535 0.7389 0.8150"}, "gas": {"Mg(thd)2(en)": {"search": "The learned potential OrbMol-v2 relaxed 32 shaken starts, with any groups turned, and no other isomer tried. DFT relaxed the shape that it has in the crystal's start, and the potential's lowest. The second ended lower, by 2.5 kJ/mol.", "ligand_atoms_at_bonding_distance": "Mg has 2 N and 4 O", "dipole_D": 4.18, "structure_Å": "Mg 0.132 -0.973 0.669; O -1.201 -0.545 -0.782; O -1.248 -0.283 2.001; O 1.518 -1.716 -0.626; O 1.173 0.753 0.639; N 1.243 -1.713 2.465; N -0.594 -3.083 0.834; C -2.558 0.966 0.454; C 2.376 0.375 -1.377; C -2.102 0.358 -0.738; C -2.126 0.615 1.749; C 2.181 -1.018 -1.472; C 1.893 1.184 -0.323; C -3.315 -0.522 -2.716; C -1.527 1.221 -2.997; C -3.756 1.852 -2.042; C -1.529 2.047 3.682; C -3.271 0.248 3.934; C -3.802 2.347 2.678; C 3.617 -0.979 -3.619; C 1.579 -2.420 -3.425; C 3.637 -2.950 -2.076; C 2.989 2.929 1.060; C 0.893 3.458 -0.221; C 3.072 3.197 -1.431; C -2.694 0.750 -2.108; C -2.704 1.326 2.992; C 2.770 -1.816 -2.654; C 2.228 2.689 -0.258; C 1.168 -3.182 2.526; C -0.246 -3.627 2.158; H -3.315 1.737 0.367; H 2.964 0.856 -2.151; H -4.156 -0.882 -2.101; H -2.564 -1.321 -2.782; H -3.698 -0.310 -3.728; H -1.086 2.152 -2.606; H -1.886 1.416 -4.021; H -0.737 0.457 -3.033; H -4.626 1.548 -1.439; H -4.117 2.076 -3.059; H -3.349 2.785 -1.621; H -1.872 2.528 4.612; H -1.106 2.826 3.026; H -0.727 1.335 3.925; H -3.623 0.710 4.871; H -2.501 -0.498 4.175; H -4.123 -0.272 3.467; H -4.665 1.879 2.179; H -3.431 3.163 2.038; H -4.162 2.798 3.616; H 4.481 -0.522 -3.112; H 3.026 -0.178 -4.091; H 4.004 -1.625 -4.423; H 1.943 -3.052 -4.251; H 0.943 -1.627 -3.851; H 0.957 -3.033 -2.757; H 4.013 -3.593 -2.888; H 3.051 -3.566 -1.379; H 4.504 -2.542 -1.532; H 3.197 4.004 1.187; H 3.952 2.392 1.063; H 2.393 2.581 1.915; H 1.080 4.534 -0.071; H 0.257 3.087 0.595; H 0.343 3.334 -1.167; H 4.051 2.695 -1.479; H 3.257 4.277 -1.310; H 2.558 3.053 -2.395; H 1.444 -3.602 3.511; H 1.881 -3.579 1.783; H -0.316 -4.728 2.219; H -0.962 -3.207 2.884; H 2.208 -1.378 2.469; H 0.753 -1.277 3.252; H -1.595 -3.148 0.644; H -0.097 -3.572 0.083"}}}, "run_times": ["r²SCAN single point on a molecule, to choose its spin, in VASP (77 atoms): 59 s on 32 vCPUs (AMD EPYC).", "rev-vdW-DF2 relaxation of a crystal and its cell in VASP (308 atoms): 3,936 s on 32 vCPUs (AMD EPYC).", "single points on a crystal, up to r²SCAN+rVV10, in VASP (308 atoms): 769 s on 32 vCPUs (AMD EPYC).", "single points on a crystal, up to PBE0, in VASP (308 atoms): 6,263 s on 32 vCPUs (Intel Xeon).", "rev-vdW-DF2 single point on a molecule in its crystal's shape, in VASP, 2 runs (77 atoms): 146 to 169 s each on 32 vCPUs (AMD EPYC).", "a search of a molecule's shapes, with the learned potential OrbMol-v2 (77 atoms): 179 s on 8 vCPUs (Intel Xeon).", "rev-vdW-DF2 relaxation of a molecule in VASP, 2 runs (77 atoms): 802 to 4,181 s each on 32 vCPUs (AMD EPYC).", "single points on a molecule, up to r²SCAN+rVV10, in VASP (77 atoms): 442 s on 32 vCPUs (Intel Xeon).", "single points on a molecule, up to PBE0, in VASP (77 atoms): 479 s on 32 vCPUs (AMD EPYC)."]}